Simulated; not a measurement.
{"formula": "CaMg(CO3)2", "space_group": "R-3", "property": "the electronic and static permittivities, Born charges and optical vibrations at Γ", "method": {"name": "the dielectric response, starting from the crystal as relaxed in r²SCAN+rVV10", "program": "our DFT code", "run_in": "r²SCAN+rVV10", "as_run": ["Our DFT code calculated the response to a field by perturbation theory in r²SCAN, and the vibrations at Γ from displacements in r²SCAN+rVV10, for the relaxed crystal."], "by_quantity": ["birefringence: r²SCAN, of the electrons alone, at long wavelengths; in size", "electronic permittivity: r²SCAN", "refractive index: r²SCAN, of the electrons alone, at long wavelengths"], "in_general": "Perturbation theory gives the electronic permittivity and, except in most magnets, the Born charges. Where it can't take the ground state's functional, another stands in. Harmonic vibrations give the ions' part. Against measurements, r²SCAN's electronic permittivity was typically 5% off (HSE06's 2%), at worst 31% high or 66% low, and the top frequency 3%. Across 120 crystals, r²SCAN's static permittivity was typically 4% off below 20, and 21% above. Our DFT code gives the electrons' response and force constants. A repeat uses VASP. Our own scripts take slopes where runs give only forces or Berry phases, impose symmetry and sum rules, find the modes, and apply Gonze and Lee's formulas."}, "notes": ["Our DFT code calculated the response to a field by perturbation theory in r²SCAN, and the vibrations at Γ from displacements in r²SCAN+rVV10, for the relaxed crystal."], "values": {"electronic_permittivity": "2.67 (in r²SCAN)", "static_permittivity": 7.4, "refractive_index": "1.634 (in r²SCAN)", "birefringence": "0.173 (in r²SCAN)", "lowest_optical_vibration_at_Γ_in_cm⁻¹": 150, "highest_vibration_at_Γ_without_the_longitudinal_shift_in_cm⁻¹": 1455, "highest_vibration_at_Γ_with_the_longitudinal_shift_in_cm⁻¹": 1588}, "structure": {"cell": {"a": 4.8, "c": 15.807}, "sites": [["Ca", "3a", 0, 0, 0], ["Mg", "3b", 0, 0, 0.5], ["C", "6c", 0, 0, 0.2428], ["O", "18f", 0.0345, 0.2832, 0.2438]], "relaxed_in": "r²SCAN+rVV10", "starting_structure": "a measured one from the Crystallography Open Database"}, "notes_on_the_results": {"notes": ["Electronic permittivity ε∞, with the ions held: 2.85 in the plane of a and b and 2.30 along c, with a mean of 2.67. Well below the gap and above the vibrations, the mean gives a refractive index of 1.634, and the birefringence is 0.173, with the lower index for a field along c.", "Born charges in e, as means over directions: Ca +2.45, Mg +2.25, C +2.22 (principal values +0.43, +3.12 and +3.12), O −1.52 (principal values −2.46, −1.29 and −0.83).", "Static permittivity, with the ions free and the cell held: 7.95 in the plane of a and b and 6.41 along c, with a mean of 7.43. Of the 4.76 that the ions add to the mean, 1.38 comes from the vibration at 151 cm⁻¹ (kinetic energy 61% O and 34% Ca), 1.12 from that at 367 cm⁻¹ (62% Mg and 32% O) and 0.92 from that at 150 cm⁻¹ (69% O and 26% Ca). The polar vibrations' mean frequency, weighted by what each adds and taken over inverse squares, is 199 cm⁻¹.", "Optical vibrations at Γ, without the longitudinal shift, run from 150 to 1455 cm⁻¹, and number 27. The lowest one's kinetic energy is 69% O and 26% Ca, and the highest one's 74% C and 26% O. With the field that a long polar wave brings, the highest frequency in any direction is 1588 cm⁻¹."]}, "run_times": {"this_calculation": ["Our DFT code, r²SCAN+rVV10 finite-difference Γ-point phonons with their ground state (10 atoms, 98 k-points): 4.6 min on 16 vCPUs (Intel Xeon).", "Our DFT code, r²SCAN DFPT permittivity and Born charges with their ground state (10 atoms, 98 k-points): 57 s on 16 vCPUs (Intel Xeon).", "Together these used 89 vCPU-minutes."]}}